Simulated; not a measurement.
{"formula": "Y6SiS4", "space_group": "Cmcm", "property": "relaxed structure and formation energy", "method": {"name": "r²SCAN", "program": "dft", "known_error": "On compounds other than oxides and halides in our tests, it missed measured formation enthalpies by 0.06 eV per atom and volumes by 1.6% on average. Its competing phases and elements may have used any of our builds. Put on one zero, their energies agreed within 0.13 meV per atom in nine of ten, but about one magnetic run in fifty ended in another state."}, "notes": ["A learned potential took the relaxation's first steps, and DFT finished it. No distortion of lower symmetry was looked for, except any that an order of spins or orbitals brings, so the crystal may be unstable against one.", "The hull is built from a list of measured and predicted phases of these elements, in the same method. Most of those were relaxed by a learned potential and then loosely by DFT, which in a few left the potential's cell as it was.", "In our tests the cohesive energies of 22 transition metals missed by 0.4 eV per atom on average, and a compound carries its elements' errors in proportion.", "The states at the Fermi level are averaged over about 0.1 eV.", "A label such as Y1 counts that element's sites, in the structure's order.", "The formation energy is relative to hcp Y (ferromagnetic in r²SCAN, unlike the real metal; the moments lower that metal by about 40 meV per Y atom), diamond Si and orthorhombic S₈.", "Our list of phases has no other structure of this formula, so none was compared."], "caution": "Some of these results are doubtful; see the notes after them.", "values": {"formation_energy_eV_per_atom": -1.838, "energy_above_hull_meV_per_atom": 27, "cohesive_energy_eV_per_atom": 5.58, "band_gap_eV": 0.0, "states_at_fermi_level_per_eV_per_atom": 0.56, "unenhanced_sommerfeld_coefficient_mJ_per_K2_per_mol_of_atoms": 1.32, "density_g_per_cm3": 4.59, "volume_Å3_per_atom": 22.67, "magnetic_order": "ferromagnetic", "kind_of_order_is_decided_in_this_method": false, "net_moment_μB_per_formula_unit": 0.73, "dimensions_of_bonding": 3, "is_polar": false, "nearest_neighbours_Å": {"Y–S": 2.7, "Y–Si": 2.87}, "neighbours": {"Y1": "6 S (2 at 2.70 and 4 at 2.77 Å) [YS₆ octahedron]", "Y2": "2 S at 2.70 Å and 2 Si at 2.87 Å [YS₂Si₂, with angles of 87, 106 and 135°]", "Y3": "5 S (2 at 2.75 and 3 at 2.79 Å) and 1 Si at 3.42 Å [YS₅ square pyramid]", "Y4": "3 S (1 at 2.75 and 2 at 2.79 Å), 2 Si at 2.99 Å and 1 Y at 3.34 Å", "Si": "8 Y (2 at 2.87, 4 at 2.99 and 2 at 3.42 Å)", "S1": "6 Y (2 at 2.70, 2 at 2.75 and 2 at 2.79 Å)", "S2": "6 Y (1 at 2.75, 2 at 2.77 and 3 at 2.79 Å)"}, "shortest_distances_of_other_pairs_Å": {"Si–Si": 3.95}, "lowest_mixture_of_other_formulas": [{"formula": "Y4SiS3", "space_group": "I4/mmm", "share_of_atoms": 0.727, "formation_energy_eV_per_atom": -1.995, "structure_is_from": "the Materials Project"}, {"formula": "Y6S5", "space_group": "C2/m", "share_of_atoms": 0.2, "formation_energy_eV_per_atom": -2.068, "structure_is_from": "Alexandria"}, {"formula": "Y", "share_of_atoms": 0.073}], "energy_above_that_mixture_meV_per_atom": 27}, "structure": {"cell": {"a": 3.95, "b": 12.775, "c": 19.765}, "sites": [["Y", "4a", 0, 0, 0], ["Y", "4c", 0, 0.1698, 0.25], ["Y", "8f", 0, 0.2712, 0.5902], ["Y", "8f", 0, 0.4488, 0.1654], ["Si", "4c", 0, 0.8323, 0.25], ["S", "8f", 0, 0.0886, 0.1241], ["S", "8f", 0, 0.3606, 0.0387]], "relaxed_in": "r²SCAN", "before_relaxation": {"source": "a calculated one from the Alexandria database", "space_group": "Cmcm", "cell": {"a": 3.953, "b": 12.805, "c": 19.816}, "sites": [["Y", "4a", 0, 0, 0], ["Y", "4c", 0, 0.1714, 0.25], ["Y", "8f", 0, 0.2728, 0.5876], ["Y", "8f", 0, 0.4486, 0.1653], ["Si", "4c", 0, 0.8335, 0.25], ["S", "8f", 0, 0.0889, 0.1248], ["S", "8f", 0, 0.3613, 0.0396]]}}, "notes_on_the_results": {"notes": ["Its moments are too faint for the states to be ranked, so the kind of order isn't decided.", "Through its 2 to 6 S, each Y shares edges with 0 to 12 Y, and corners with 6 to 10 Y (Y–S–Y 85 to 180°). That count leaves out Si.", "The relaxed crystal is itself among the listed phases, one from Alexandria.", "DFT often gives a metal weak moments that the real one lacks, so this one's may not be real."]}, "run_times": {"relaxation_and_ground_state": ["The learned potential PET-MAD, first guess at the structure, which DFT may not use (22 atoms): 12 s on 4 vCPUs (Intel Xeon).", "r²SCAN single point (22 atoms, 24 k-points, spin-polarised): 32 s on 4 vCPUs (AMD EPYC).", "r²SCAN single point, 12 runs: from 10 s (22 atoms, 96 k-points, light settings) to 97 s (44 atoms, 48 k-points, spin-polarised, light settings) on 16 vCPUs (AMD EPYC), summing to 7.3 min.", "r²SCAN relaxation (22 atoms, 80 k-points, spin-polarised, 6 steps): 50 s on 16 vCPUs (AMD EPYC).", "r²SCAN single point with band energies (22 atoms, 216 k-points, bands at 112 k-points, spin-polarised): 66 s on 16 vCPUs (AMD EPYC).", "Together these used 2.5 vCPU-hours."]}}